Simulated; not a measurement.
{"formula": "Ni2PtSn", "space_group": "P4/mmm", "property": "orbital make-up of the electronic states", "method": {"name": "r²SCAN, with Löwdin's projections of the states", "program": "our DFT code", "known_error": "In our tests on 61 crystals, our DFT code and VASP agreed within 0.05 eV on a centre and 1 point on a share nine times in ten, but another choice of orbitals often changes a share by 10 to 60% of itself, and typically moves a centre by 0.1 eV, or by 0.3 for an early metal's d and 0.7 for a metal's p."}, "notes": ["Our DFT code projects the states on free atoms' orbitals, made orthogonal by Löwdin's method, and our own script averages over energy, so counts and shares are approximate.", "A shell's centre is the mean energy of the middle 80% of its filled states, over all its element's atoms, and its marks are the means around their 10% and 90% points. Its count includes its share of the bonds, so a formally empty shell has one too.", "Energies are from the Fermi level, and states are counted down to −12 eV, or −17 for Sn 5s and Sn 5p. A shell may have gaps between its marks, so its centre is a mean and needn't be a level. Weight in a distant band can pull a mark far out, and the centre too.", "Densities of states are of both spins, and are converged to about 5%, except beside narrow peaks and in dips. Those at the Fermi level are averaged over about 0.1 eV, so beside a steep edge they take in its tail.", "The rest of the states lies in shells that aren't named, such as most elements' outer s, or in no orbital, as between the atoms. Most metals' empty p shells aren't projected on, so their neighbours' counts and shares take in part of that weight.", "These states are calculated without spin–orbit coupling, which would split Pt 5d and Sn 5p."], "structure": {"cell": {"a": 3.866, "c": 3.712}, "sites": [["Ni", "2e", 0, 0.5, 0.5], ["Pt", "1a", 0, 0, 0], ["Sn", "1c", 0.5, 0.5, 0]], "relaxed_in": "r²SCAN", "starting_structure": "a calculated one from the Open Quantum Materials Database"}, "values": {"filled_shells": {"Ni 3d": {"electrons_per_atom": 8.9, "centre_eV": -1.61, "lower_mark_eV": -3.6, "upper_mark_eV": -0.6}, "Pt 5d": {"electrons_per_atom": 9.1, "centre_eV": -3.8, "lower_mark_eV": -5.7, "upper_mark_eV": -1.2}, "Sn 5s": {"electrons_per_atom": 1.4, "centre_eV": -8.46, "lower_mark_eV": -10.8, "upper_mark_eV": -1.9}, "Sn 5p": {"electrons_per_atom": 2.8, "centre_eV": -4.83, "lower_mark_eV": -7.5, "upper_mark_eV": -1.9}}, "states_at_the_fermi_level_per_eV_per_atom": 0.36, "mean_states_per_eV_per_atom_in_ranges_from_the_fermi_level": {"−1.5 to 0 eV": 1.98, "−0.3 to 0 eV": 0.64, "0 to 0.3 eV": 0.33, "0 to 1.5 eV": 0.41}, "shares_at_the_fermi_level_percent": {"Ni 3d": 73, "Pt 5d": 19, "Sn 5p": 6, "the rest": 2}, "states_at_the_fermi_level_per_eV_per_atom_of_its_element": {"Ni 3d": 0.52, "Pt 5d": 0.28, "Sn 5s": 0.001, "Sn 5p": 0.088}}, "ground_state": {"method": "r²SCAN", "program": "our DFT code", "energy_above_hull_meV_per_atom": 41, "magnetic_order": "none"}, "notes_on_the_results": {"notes": ["Within 1.5 eV of the Fermi level the density of states, per eV and atom and averaged over about 0.1 eV, is highest (4.17) at −1.25 eV. It stays above half of that from −1.53 to −0.83 eV, which reaches beyond those 1.5 eV. Within 1.5 eV of the Fermi level it is lowest (0.33) at the upper end of that range."]}, "run_times": {"this_property": ["Our DFT code, r²SCAN single point with density of states (4 atoms, 810 k-points, 5,202-point k-mesh for the density of states): 21 s on 4 vCPUs (AMD EPYC)."]}}